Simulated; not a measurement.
{"formula": "RbAgCeCl6", "space_group": "P-31c", "property": "electric field gradients and quadrupole couplings", "method": {"name": "r²SCAN+rVV10", "program": "dft", "known_error": "In our tests on 74 crystals, 83 quadrupole couplings of various elements lay typically 10% from the measured ones, and within 25% four times in five, though small ones can be far off."}, "notes": ["The gradients are for atoms at rest. Vzz is the tensor's principal value of largest size. A coupling is the size of eQVzz/h, for the isotope's tabulated quadrupole moment Q (Stone, IAEA, INDC(NDS)-0833, 2021).", "Spin–orbit coupling is left out, which can move the gradients at and beside Ce. In our tests it moved some heavy elements' by next to nothing, and Bi's in Bi₂Se₃ by over half.", "The remaining notes are on the crystal's structure and ground state.", "r²SCAN+rVV10 puts Cu's and Ag's filled d levels too high, so such a compound's gap is typically 1 to 2 eV too narrow, and can close."], "structure": {"cell": {"a": 6.794, "c": 14.676}, "sites": [["Rb", "2b", 0, 0, 0], ["Ag", "2c", "1/3", "2/3", 0.25], ["Ce", "2d", "2/3", "1/3", 0.25], ["Cl", "12i", 0.0091, 0.3637, 0.6442]], "relaxed_in": "r²SCAN+rVV10", "starting_structure": "a calculated one from the Alexandria database"}, "values": {"sites": {"Rb": {"Vzz_1e21_V_per_m2": -2.27, "asymmetry": 0.0, "isotope": "87Rb", "quadrupole_coupling_size_MHz": 7.33, "highest_NQR_line_MHz": 3.66}, "Ag": {"Vzz_1e21_V_per_m2": 0.84, "asymmetry": 0.0}, "Ce": {"Vzz_1e21_V_per_m2": null}, "Cl": {"Vzz_1e21_V_per_m2": -4.26, "asymmetry": 0.05, "Vzz_axis": "at 89° to its shortest bond (to Ce)", "isotope": "35Cl", "quadrupole_coupling_size_MHz": 8.42, "highest_NQR_line_MHz": 4.21}}}, "ground_state": {"method": "r²SCAN+rVV10", "program": "dft", "energy_above_hull_meV_per_atom": 46, "magnetic_order": "none"}, "notes_on_the_results": {"notes": ["In 10²¹ V/m², Vzz comes out as −3.51 (asymmetry 0.00) at Ce. That isn't given as a value, since the f shell may be partly filled, and this calculation can't be relied on for which of its orbitals are filled.", "Among the atoms of Cl, Vzz lies along 3 different directions.", "By Löwdin's projections, Cl's p orbital along the axis of Vzz holds 1.87 electrons, and the two across it 1.79 each on average. These counts move charge from anions to cations, so they compare only between sites with like neighbours, and to about 0.03 electron. In our tests an imbalance of under 0.2 electron followed the gradient poorly."]}, "run_times": {"this_property": ["r²SCAN+rVV10 single point with electric field gradients (18 atoms, 75 k-points): 30 s on 16 vCPUs (Intel Xeon).", "r²SCAN+rVV10 single point (18 atoms, 75 k-points): 20 s on 16 vCPUs (AMD EPYC).", "Together these used 13 vCPU-minutes."]}}